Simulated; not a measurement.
{"formula": "SrAu2Al3", "space_group": "C2/m", "property": "orbital make-up of the electronic states", "method": {"name": "r²SCAN, with Löwdin's projections of the states", "program": "our DFT code", "known_error": "In our tests on 61 crystals, our DFT code and VASP agreed within 0.05 eV on a centre and 1 point on a share nine times in ten, but another choice of orbitals often changes a share by 10 to 60% of itself, and typically moves a centre by 0.1 eV, or by 0.3 for an early metal's d and 0.7 for a metal's p."}, "notes": ["Our DFT code projects the states on free atoms' orbitals, made orthogonal by Löwdin's method, and our own script averages over energy, so counts and shares are approximate.", "A shell's centre is the mean energy of the middle 80% of its filled states, over all its element's atoms, and its marks are the means around their 10% and 90% points. Its count includes its share of the bonds, so a formally empty shell has one too.", "Energies are from the Fermi level, and states are counted down to −12 eV, or −17 for Al 3p. A shell may have gaps between its marks, so its centre is a mean and needn't be a level. Weight in a distant band can pull a mark far out, and the centre too.", "Densities of states are of both spins, and are converged to about 5%, except beside narrow peaks and in dips. Those at the Fermi level are averaged over about 0.1 eV, so beside a steep edge they take in its tail.", "The rest of the states lies in shells that aren't named, such as most elements' outer s, or in no orbital, as between the atoms. Most metals' empty p shells aren't projected on, so their neighbours' counts and shares take in part of that weight.", "The empty d shell of Sr is projected on for the shares, and not for the counts.", "The d shell of Sr is wide enough to take in part of the neighbours' states, so its weight at the Fermi level can be too high.", "These states are calculated without spin–orbit coupling, which would split Au 5d."], "values": {"filled_shells": {"Au 5d": {"electrons_per_atom": 9.6, "centre_eV": -5.69, "lower_mark_eV": -6.7, "upper_mark_eV": -4.4}, "Al 3p": {"electrons_per_atom": 2.4, "centre_eV": -3.46, "lower_mark_eV": -7.7, "upper_mark_eV": -0.5}}, "states_at_the_fermi_level_per_eV_per_atom": 0.43, "mean_states_per_eV_per_atom_in_ranges_from_the_fermi_level": {"−1.5 to 0 eV": 0.42, "−0.3 to 0 eV": 0.42, "0 to 0.3 eV": 0.41, "0 to 1.5 eV": 0.3}, "shares_at_the_fermi_level_percent": {"Al 3p": 51, "Sr 4d": 22, "Au 5d": 7, "the rest": 21}, "states_at_the_fermi_level_per_eV_per_atom_of_its_element": {"Sr 4d": 0.57, "Au 5d": 0.088, "Al 3p": 0.44}}, "structure": {"cell": {"a": 15.38, "b": 4.301, "c": 8.423, "beta": 112.97}, "sites": [["Sr", "4i", 0.147, 0, 0.0831], ["Au", "4i", 0.1708, 0, 0.6242], ["Au", "4i", 0.4864, 0, 0.8234], ["Al", "4i", 0.015, 0, 0.3466], ["Al", "4i", 0.3239, 0, 0.5602], ["Al", "4i", 0.3785, 0, 0.2707]], "relaxed_in": "r²SCAN", "starting_structure": "a calculated one from the Alexandria database"}, "ground_state": {"method": "r²SCAN", "program": "our DFT code", "energy_above_hull_meV_per_atom": 75, "magnetic_order": "none"}, "notes_on_the_results": {"notes": ["Within 1.5 eV of the Fermi level the density of states, per eV and atom and averaged over about 0.1 eV, is highest (0.44) at −0.70 eV. Within 1.5 eV of the Fermi level it is lowest (0.22) at +1.15 eV.", "The remaining notes are on the crystal's structure and ground state.", "Another structure of this formula, one from Alexandria in space group C2/m too but with its atoms arranged differently, lies 49 meV per atom below the crystal."]}, "run_times": {"this_property": ["Our DFT code, r²SCAN single point with density of states, 2 runs (12 atoms, 405 k-points, 2,304-point k-mesh for the density of states): 82 s to 1.8 min each on 16 vCPUs (Intel Xeon).", "Of these, the runs added for the analysis of the shells (methods run: r²SCAN) used 29 vCPU-minutes.", "Of these, the runs added for the analysis of the Fermi level (methods run: r²SCAN) used 22 vCPU-minutes.", "A calculation may also rest on runs that weren't added for it."]}}